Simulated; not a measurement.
{"formula": "InAlSnF6", "space_group": "Cm", "property": "Seebeck coefficient against doping and temperature", "of": {"carriers": "electrons"}, "method": {"name": "Boltzmann equation at a constant relaxation time, on r²SCAN's bands with spin–orbit coupling and without rVV10", "program": "The DFT code and BoltzTraP2 26.3.1", "known_error": "In our only tests with gaps over 1 eV in r²SCAN, on three oxides and TiCoSb, whose gaps reach 2.2 eV, it fell short of all 14 measured coefficients, typically by a third."}, "notes": ["BoltzTraP2 interpolated the bands from 422 k-points that symmetry leaves distinct, and misses further points near the edges by about 1 meV.", "Each mass is that of one parabolic band with as many electrons and the same conductivity or Seebeck coefficient.", "The values without an axis are for grains of all orientations side by side. In so low a symmetry the axes are the conductivity's principal ones, which are found anew at each doping and temperature.", "While one sign of carrier conducts, the coefficient depends on how the relaxation time changes with energy, and not on its length. The second set of values has scattering in proportion to the density of states, which in doped crystals missed measurements by more, nearly always falling short, and sometimes had the wrong sign.", "Doping only moves the Fermi level in the static crystal's bands, which is crude at 10²¹ per cm³. Phonon drag and polarons are left out, and whether the crystal can be so doped or so heated isn't calculated.", "The remaining notes are on the crystal's structure and ground state.", "The gap of a halide in r²SCAN+rVV10 is typically 25 to 35% too narrow, by our tests."], "values": {"net_doping_per_cm3": [1e+18, 1e+19, 1e+20, 1e+21], "seebeck_coefficient_microvolt_per_K": {"300 K": [-527, -330, -153, -67], "600 K": [-643, -446, -258, -120], "900 K": [-718, -520, -326, -159]}, "seebeck_coefficient_with_scattering_by_density_of_states_microvolt_per_K": {"300 K": [-469, -274, -102, -9], "600 K": [-560, -363, -174, -39], "900 K": [-621, -424, -230, -75]}, "seebeck_coefficient_by_axis_microvolt_per_K": {"best conducting": {"300 K": [-528, -332, -155, -66], "600 K": [-643, -446, -257, -114], "900 K": [-712, -514, -320, -150]}, "second": {"300 K": [-529, -333, -154, -69], "600 K": [-647, -450, -262, -125], "900 K": [-724, -526, -332, -164]}, "third": {"300 K": [-521, -325, -148, -68], "600 K": [-640, -442, -256, -126], "900 K": [-721, -523, -331, -169]}}, "conductivity_over_relaxation_time_1e18_per_ohm_m_s": {"300 K": [0.022, 0.22, 2.2, 20], "600 K": [0.021, 0.21, 2.1, 19], "900 K": [0.02, 0.2, 1.9, 18]}, "conductivity_over_relaxation_time_by_axis_1e18_per_ohm_m_s": {"best conducting": {"300 K": [0.031, 0.31, 3.1, 30], "600 K": [0.03, 0.3, 3.0, 27], "900 K": [0.027, 0.27, 2.7, 24]}, "second": {"300 K": [0.019, 0.19, 1.9, 18], "600 K": [0.018, 0.18, 1.8, 17], "900 K": [0.017, 0.17, 1.7, 16]}, "third": {"300 K": [0.016, 0.16, 1.6, 14], "600 K": [0.015, 0.15, 1.5, 13], "900 K": [0.014, 0.14, 1.4, 13]}}, "fermi_level_above_the_conduction_band_bottom_eV": {"300 K": [-0.09, -0.03, 0.05, 0.22], "600 K": [-0.25, -0.12, 0.01, 0.2], "900 K": [-0.43, -0.25, -0.06, 0.17]}, "conductivity_mass_in_electron_masses": {"300 K": [1.3, 1.3, 1.3, 1.4], "600 K": [1.3, 1.3, 1.3, 1.5], "900 K": [1.4, 1.4, 1.5, 1.6]}, "seebeck_mass_in_electron_masses": {"300 K": [1.3, 1.3, 1.4, 2.3], "600 K": [1.6, 1.6, 1.7, 2.3], "900 K": [1.9, 1.9, 1.9, 2.2]}, "highest_power_factor_over_relaxation_time_1e10_W_per_m_K2_s": {"300 K": 9.2, "600 K": 28, "900 K": 44}, "doping_at_that_power_factor_per_cm3": {"300 K": 1e+21, "600 K": 1e+21, "900 K": 1e+21}, "seebeck_coefficient_at_that_power_factor_microvolt_per_K": {"300 K": -67, "600 K": -120, "900 K": -159}, "with_a_coefficient_of_at_least_100_microvolt_per_K": {"highest_power_factor_over_relaxation_time_1e10_W_per_m_K2_s": {"300 K": 6.0}, "doping_at_that_power_factor_per_cm3": {"300 K": 3e+20}, "seebeck_coefficient_at_that_power_factor_microvolt_per_K": {"300 K": -101}}, "gap_of_these_bands_eV": 3.75}, "structure": {"cell": {"a": 9.117, "b": 6.019, "c": 4.92, "beta": 90.42}, "sites": [["In", "2a", 0, 0, 0], ["Al", "2a", 0.3351, 0, 0.4335], ["Sn", "2a", 0.6603, 0, 0.5322], ["F", "2a", 0.2013, 0, 0.6907], ["F", "2a", 0.4958, 0, 0.2008], ["F", "4b", 0.2395, 0.2162, 0.2507], ["F", "4b", 0.4477, 0.2078, 0.6101]], "relaxed_in": "r²SCAN+rVV10", "starting_structure": "a calculated one from the Alexandria database"}, "ground_state": {"method": "r²SCAN+rVV10", "program": "dft", "energy_above_hull_meV_per_atom": 93, "magnetic_order": "none"}, "notes_on_the_results": {"notes": ["The bands have a gap of 3.75 eV, against a gap of 3.80 eV without spin–orbit coupling.", "Within 0.3 eV of their bottom, the conduction bands have minima at the zone-boundary point k = (1, 0, −0.5) (one valley), at a point near k = (0, 0.67, 0) (2 valleys, in one spin–orbit branch, 0.13 eV higher) and at a point near k = (0.01, 0.65, 0) (2 valleys, in one spin–orbit branch, 0.23 eV higher). Here k is in the reciprocal axes of the conventional cell. Valleys with a barrier of under 15 meV between them count as one. Where the coupling parts the spins, a valley that is named for a point may lie beside it.", "The highest power factor is sought among the dopings of 10¹⁷ to 10²¹ per cm³ that give the coefficient the carriers' own sign, and leave the Fermi level within 0.5 eV of the gap. At 300, 600 and 900 K it is still rising at one of those limits. At 300 K its coefficient is under 100 μV/K in size, so the carriers' own conduction of heat would leave a poor thermoelectric.", "The remaining notes are on the crystal's structure and ground state.", "The crystal's relaxation began in space group P1 with 9 atoms in the primitive cell, and ended within 0.03 Å of the higher symmetry of space group Cm."]}, "run_times": {"this_property": ["r²SCAN single point (9 atoms, 80 k-points): 11 s on 4 vCPUs (AMD EPYC).", "r²SCAN single point (9 atoms, 288 k-points): 14 s on 16 vCPUs (AMD EPYC).", "r²SCAN single point with band energies (9 atoms, 80 k-points, bands at 245 k-points): 11 s on 16 vCPUs (AMD EPYC).", "r²SCAN single point with band energies, 2 runs (9 atoms, 80 k-points): 12 s (bands at 39 k-points) and 12 s (bands at 15 k-points) on 4 vCPUs (AMD EPYC).", "r²SCAN+SOC single point with band energies, 3 runs (9 atoms, 80 k-points): from 10 s (bands at 7 k-points) to 53 s (bands at 299 k-points) on 16 vCPUs (Intel Xeon), summing to 85 s.", "BoltzTraP2, band interpolation and Boltzmann transport (9 atoms, 10 bands, 422 irreducible k-points): 8 s on 4 vCPUs (AMD EPYC).", "BoltzTraP2, band interpolation and search for valleys (9 atoms, 10 bands, 422 irreducible k-points): 5 s on 4 vCPUs (AMD EPYC).", "Together these used 33 vCPU-minutes."]}}